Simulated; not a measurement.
{"film": "hydrogenated amorphous carbon (a-C:H) with 36% H", "guest": "Ru", "method": "Plane-wave PAW DFT in our DFT code, at Γ, in fixed periodic cells with one added atom of the guest. Many starts were proposed by a learned potential, and r²SCAN found every structure here, with a cutoff of 330 eV, coarse grids and a held total spin. Energies are single points at those structures, with a free spin and the program's search for lower electronic states, in r²SCAN, r²SCAN+rVV10 and PBEsol at 570 eV, and in HSE06 and DD-PBE0 at 510 eV. (The cutoffs are smooth, and the program's warnings quote their upper ends, 10% higher.) Another method may prefer another site, spin or path than r²SCAN's. DD-PBE0 is PBE0 with 1/ε∞ of exact exchange, here 0.27. A full shell with a wide gap was tested for a magnetic state only in r²SCAN. There is no spin–orbit coupling, and no thermal or zero-point term. A cell's highest filled and lowest empty Kohn–Sham levels are given where they lie at the guest, shifted for its images, which can put them outside the gap.", "cells": "The film is modelled by 5 periodic cells, with no surface, which were chosen from 12 for a low energy and a wide gap. Each was built from chosen groups, with no dangling bond, by Wooten, Winer and Weaire's bond switching on our own rough springs, at a chosen 1.75 g/cm³, so its chemistry is assumed, and a deposited film has more defects. The learned potential PET-MAD-S 1.6 then relaxed each, with or without a brief anneal, and kept whichever of 20 or more local disturbances lowered it, and r²SCAN+rVV10 relaxed it to zero stress. This record uses 2 of them.", "check_against_measurements": "We found no measured energy of solution or charge level to check these against. Ten ions' bonds in silica, two silicate glasses and As₂Se₃ were a mean of 3.7% from those in X-ray absorption, and mostly too long, which missed our mark of 3%. The measured ions have compensating charges nearby, which these lack, and six are in a glass of another composition.", "known_errors": "Cells scatter by a median 0.14 eV, and in 10 trials another seed's first search moved the stablest energy by a mean of 0.15 eV (each about 6% of a typical one), and at worst by 0.65 eV. In cells four times as large, 9 energies at charge +1 moved by a mean of 0.02 eV (about 1%), 16 at +2 by 0.10 eV (2%), and 10 at higher charges by 0.25 eV (5%), and at worst by 0.53 eV. About a tenth of charged sites have a potential that is centred away from the guest, and can be further off. VASP's r²SCAN, at the same structures, differed from 21 energies of solution by a mean of 0.04 eV (1.5%). A search twice as hard found a site over 0.1 eV lower for 16 of 81 charges, and ended that much higher for 3. Real films have rarer and deeper sites, and other defects, than a few small cells do, and their density may differ.", "film_alone": {"atoms_in_a_cell": {"C": 96, "H": 54}, "density_g_per_cm3": 1.75, "r²SCAN_permittivity_at_Γ_as_a_median_of_three_cells": {"static": 3.82, "optical": 3.73}, "gap_at_Γ_eV": {"r²SCAN": 2.42, "r²SCAN+rVV10": 2.41, "PBEsol": 2.22, "HSE06": 3.15, "DD-PBE0": 4.03}}, "definitions": "An energy of solution is that of moving one atom from its own crystal (hcp Ru, relaxed in each semilocal method on a dense mesh), or from the vacuum, to the lowest site found in a cell. Any electrons go to or from the middle of that method's gap. A real contact sets another Fermi level, and each eV higher adds the charge × 1 eV, so a negative energy needn't mean that the metal dissolves. A charge is the whole cell's, and needn't be the guest's oxidation state. Its images are corrected by Kumagai and Oba's scheme. Charges from −1 to +2 were tried. A learned potential relaxed over 100 starts in a cell, in its voids and its bonds, and at each charge r²SCAN relaxed the lowest few and some others. In cell 1 r²SCAN also started from low sites found there for Pt. The guest replaces no atom, so a slow reaction with the film could end lower. A charge has values only if r²SCAN leaves no loose electron, hole or spin in the film in at least half of the cells, though the film's own bonds may take up or give a pair of electrons. A level under 0 or over the gap lies in a band. Two of the film's atoms count as bonded up to 0.33 Å over their covalent radii's sum, unless both are Si, Ge, B or P and they share two or more N, O or C neighbours. A bond is listed as broken or made only if their distance also changes by over 0.5 Å, and a metal's contacts with metals, Si or Ge aren't listed.", "stablest_charge_at_mid-gap": {"r²SCAN": "0", "r²SCAN+rVV10": "0", "PBEsol": "0", "HSE06": "0", "DD-PBE0": "0"}, "its_mean_energy_of_solution_eV": {"from_its_crystal": {"r²SCAN+rVV10": 2.59, "PBEsol": 2.63}, "from_the_free_atom": {"r²SCAN": -3.65, "r²SCAN+rVV10": -4.08, "PBEsol": -5.14, "HSE06": -2.95, "DD-PBE0": -2.84}}, "references'_moments_μB": {"the_free_atom": 4.0}, "mean_charge_levels_over_the_valence_edge_eV": {"r²SCAN": {"+2/+1": -1.08, "0/−1": 1.99}, "r²SCAN+rVV10": {"+2/+1": -1.06, "+1/0": 0.61, "0/−1": 1.97}, "PBEsol": {"+2/+1": -0.91, "+1/0": 0.49, "0/−1": 1.95}, "HSE06": {"+2/+1": -0.84, "+1/0": 0.96, "0/−1": 2.44}, "DD-PBE0": {"+2/+1": -0.44, "+1/0": 1.4, "0/−1": 2.88}}, "methods_agree_on": {"the_stablest_charge": true, "the_sign_from_its_crystal": true, "the_sign_from_the_free_atom": true}, "by_charge": {"−1": {"mean_from_its_crystal_eV": {"r²SCAN": 3.41, "r²SCAN+rVV10": 3.36, "PBEsol": 3.46}, "mean_from_the_free_atom_eV": {"r²SCAN": -2.87, "r²SCAN+rVV10": -3.31, "PBEsol": -4.3, "HSE06": -2.09, "DD-PBE0": -1.98}, "r²SCAN_lowest_sites": {"cell 1": {"charge_correction_in_that_eV": 0.51, "film's_bonds_changed": {"broken": {"C–H": 1}}, "neighbours_Å": "H 1.65, C 2.08, C 2.09, C 2.22, C 2.28", "guest's_Bader_charge_e": 0.51, "cell's_moment_μB": 1.0, "guest's_Hirshfeld_moment_μB": 0.8, "highest_filled_level": {"over_the_film's_valence_edge_eV": 2.59, "share_on_the_guest": 0.47}}, "cell 2": {"from_its_crystal_eV": 2.84, "charge_correction_in_that_eV": 0.46, "film's_bonds_changed": "none", "neighbours_Å": "C 2.04, C 2.10, C 2.11, C 2.11, H 2.12, C 2.23, C 2.28", "guest's_Bader_charge_e": 0.48, "cell's_moment_μB": 1.0, "guest's_Hirshfeld_moment_μB": 0.56, "highest_filled_level": {"over_the_film's_valence_edge_eV": 2.31, "share_on_the_guest": 0.28}, "atoms_within_3.6_Å_of_the_guest_xyz": "C 0.72 -1.83 0.53; C 1.84 -0.35 -0.94; C 0.42 2.01 -0.46; C 0.30 1.24 -1.69; H -1.38 -0.73 1.45; C -0.46 -2.18 -0.20; C 2.20 0.58 0.04; C 1.31 0.26 -2.17; C 1.91 -1.89 -0.45; C 1.84 2.06 0.11; H -2.64 -0.54 -0.68; C -1.61 -1.74 1.85; C -0.01 -2.60 -1.52; C 2.75 0.17 1.25; C 0.87 -2.25 1.99; H -0.45 2.65 1.67; C -1.59 -2.68 0.67; H -1.31 -0.27 -2.95; C -0.55 3.18 -0.34; C -0.70 1.77 -2.69; C 1.34 -2.65 -1.62; C -1.92 2.72 -0.80; C 2.04 2.34 1.63; C -0.45 -2.06 2.80; C -2.00 2.20 -2.01"}}}, "0": {"mean_from_its_crystal_eV": {"r²SCAN+rVV10": 2.59, "PBEsol": 2.63}, "mean_from_the_free_atom_eV": {"r²SCAN": -3.65, "r²SCAN+rVV10": -4.08, "PBEsol": -5.14, "HSE06": -2.95, "DD-PBE0": -2.84}, "r²SCAN_lowest_sites": {"cell 1": {"film's_bonds_changed": {"broken": {"C–H": 1}}, "neighbours_Å": "H 1.63, C 2.07, C 2.07, C 2.21, C 2.30", "guest's_Bader_charge_e": 0.66, "cell's_moment_μB": 0, "lowest_empty_level": {"over_the_film's_valence_edge_eV": 1.72, "share_on_the_guest": 0.51}, "atoms_within_3.6_Å_of_the_guest_xyz": "H 0.85 -1.30 -0.50; C -1.77 0.47 0.95; C 0.74 0.96 1.68; C -1.81 -0.94 0.87; C 1.39 -0.31 1.81; C -1.80 1.44 -0.07; H -1.91 -0.77 -1.52; C -1.68 1.27 -1.52; H 1.26 1.84 1.32; H 0.23 -2.32 1.36; C -1.70 0.06 -2.18; C -0.29 1.12 2.82; C -1.77 1.09 2.31; C -1.59 -1.73 2.18; C 0.74 -1.09 2.95; C -0.14 -2.20 2.38; H -0.80 -2.03 -2.43; H -1.55 2.19 -2.08; C 2.83 -0.67 1.83; H 0.85 -3.34 -0.24; C -3.17 -1.47 0.30; H 3.03 -1.83 0.08"}, "cell 2": {"from_its_crystal_eV": 2.0, "film's_bonds_changed": "none", "neighbours_Å": "C 2.08, C 2.09, C 2.10, C 2.10, H 2.15, C 2.18, C 2.26", "guest's_Bader_charge_e": 0.55, "cell's_moment_μB": 0, "highest_filled_level": {"over_the_film's_valence_edge_eV": 0.16, "share_on_the_guest": 0.59}, "lowest_empty_level": {"over_the_film's_valence_edge_eV": 1.52, "share_on_the_guest": 0.32}}}}, "+1": {"mean_from_its_crystal_eV": {"r²SCAN": 3.21, "r²SCAN+rVV10": 3.18, "PBEsol": 3.25}, "mean_from_the_free_atom_eV": {"r²SCAN": -3.06, "r²SCAN+rVV10": -3.49, "PBEsol": -4.52, "HSE06": -2.34, "DD-PBE0": -2.23}, "r²SCAN_lowest_sites": {"cell 1": {"charge_correction_in_that_eV": 0.46, "film's_bonds_changed": "none", "neighbours_Å": "C 2.05, C 2.08, C 2.16, C 2.17, H 2.30", "guest's_Bader_charge_e": 0.65, "cell's_moment_μB": 1.0, "guest's_Hirshfeld_moment_μB": 0.95, "lowest_empty_level": {"over_the_film's_valence_edge_eV": -0.28, "share_on_the_guest": 0.49}, "atoms_within_3.6_Å_of_the_guest_xyz": "C -1.74 0.81 0.73; C 0.67 1.24 1.53; C -1.95 -0.58 0.71; C 1.33 -0.01 1.72; H 0.12 -1.97 1.18; H -0.85 2.12 -0.66; H 1.15 2.09 1.04; C -1.89 1.82 -0.40; H -0.59 1.03 -2.57; C -0.26 -1.84 2.21; C -1.73 -1.37 2.01; H 0.83 -2.83 -0.48; C 0.63 -0.77 2.83; C -0.37 1.47 2.63; C -1.83 1.46 2.08; H -1.10 -1.54 -2.55; C -2.45 1.24 -1.68; C 2.75 -0.36 1.67; C -1.65 0.81 -2.67; H 2.92 -1.54 -0.09; C -3.26 -1.12 0.08; H -3.30 -1.02 -1.00"}, "cell 2": {"from_its_crystal_eV": 2.74, "charge_correction_in_that_eV": 0.42, "film's_bonds_changed": {"broken": {"C–C": 2, "C–H": 1}, "made": {"C–C": 1, "C–H": 1}}, "neighbours_Å": "C 2.06, C 2.10, C 2.17, C 2.20, C 2.22, C 2.22, C 2.28, C 2.30", "guest's_Bader_charge_e": 0.72, "cell's_moment_μB": 1.0, "guest's_Hirshfeld_moment_μB": 0.29, "atoms_within_3.6_Å_of_the_guest_xyz": "C -0.52 1.99 0.05; C -0.17 1.64 -1.30; C -1.25 -1.00 -1.46; C 1.23 1.31 -1.28; C -2.10 -0.58 -0.42; C 0.00 -0.60 2.13; C 0.70 2.03 0.78; C 1.09 0.31 2.00; H 0.93 -2.04 0.97; C -0.43 -2.14 -1.20; C -1.33 -0.04 2.15; H -2.20 -1.34 0.32; H -0.84 1.61 -2.15; H -1.27 -0.58 -2.46; C 0.31 -2.13 1.88; C 1.86 2.18 -0.20; C -1.76 2.15 0.80; H 1.05 -0.64 -2.65; H 1.75 1.02 -2.18; H 2.83 -0.66 -0.66; C 0.86 1.80 2.28; C -1.63 1.56 2.21; C -0.98 -2.86 1.41; C -0.91 -3.23 -0.15; C 2.53 0.01 2.21; C -3.35 0.26 -0.47; C 0.25 -2.56 -2.46; C -2.38 -0.98 2.46; C -3.16 1.69 0.25"}}}, "+2": {"mean_from_its_crystal_eV": {"r²SCAN": 5.5, "r²SCAN+rVV10": 5.44, "PBEsol": 5.26}, "mean_from_the_free_atom_eV": {"r²SCAN": -0.78, "r²SCAN+rVV10": -1.23, "PBEsol": -2.5, "HSE06": 0.08, "DD-PBE0": 0.22}, "r²SCAN_lowest_sites": {"cell 1": {"charge_correction_in_that_eV": 1.69, "film's_bonds_changed": "none", "neighbours_Å": "C 1.98, C 2.07, C 2.11, C 2.22, C 2.33, C 2.65", "guest's_Bader_charge_e": 0.76, "cell's_moment_μB": 0, "atoms_within_3.6_Å_of_the_guest_xyz": "C 1.41 0.20 1.37; C -0.40 -0.98 -1.78; C 1.61 -1.12 0.76; C 1.90 1.08 0.34; C 0.29 0.63 2.14; C 1.07 2.06 -0.21; H -1.27 -0.34 -2.00; C -0.91 -2.48 0.21; C -0.27 1.89 1.89; C 0.79 -0.83 -2.49; C 0.05 2.71 0.66; C -0.65 -2.38 -1.31; H -2.81 -0.63 -0.20; H -0.08 0.03 2.96; C 2.88 -1.07 -0.08; C 1.29 -2.39 1.45; C -2.01 -2.17 0.98; C -1.21 2.89 -0.21; H 0.47 1.10 -2.92; H -1.01 2.73 -1.26; C 3.16 0.49 -0.22; C 0.26 -3.31 0.84; C 1.67 -2.05 -2.25; H 0.90 2.46 -2.33; C 1.46 2.82 -1.48; C -3.22 -1.37 0.50; C 0.68 -3.11 -1.60"}, "cell 2": {"from_its_crystal_eV": 4.95, "charge_correction_in_that_eV": 1.64, "film's_bonds_changed": {"broken": {"C–C": 2, "C–H": 1}, "made": {"C–C": 1, "C–H": 1}}, "neighbours_Å": "C 2.06, C 2.11, C 2.20, C 2.21, C 2.23, C 2.26, C 2.27, H 2.33", "guest's_Bader_charge_e": 0.73, "cell's_moment_μB": 0, "atoms_within_3.6_Å_of_the_guest_xyz": "C -0.59 1.97 0.06; C -0.22 1.65 -1.30; C -1.35 -0.94 -1.47; C -0.09 -0.52 2.15; C 1.18 1.38 -1.29; C -2.17 -0.52 -0.41; C 1.00 0.40 2.00; C 0.64 2.06 0.79; H 0.86 -1.94 0.96; C -0.56 -2.08 -1.24; H -2.25 -1.27 0.35; C -1.42 0.02 2.23; C 0.23 -2.05 1.87; H -0.90 1.61 -2.14; H -1.37 -0.50 -2.45; H 0.97 -0.57 -2.65; C 1.80 2.25 -0.19; H 2.76 -0.59 -0.66; C -1.82 2.16 0.80; H 1.71 1.08 -2.18; C 0.79 1.88 2.29; C -1.70 1.61 2.23; C -1.06 -2.78 1.40; C 2.44 0.10 2.21; C -1.00 -3.16 -0.16; C -3.42 0.31 -0.45; C 0.18 -2.50 -2.46"}}}}, "doubts": ["Some of these results are doubtful; see the notes after them."], "notes_on_the_results": {"doubts": ["At charge −1 in cell 1, the film ends 1.11 eV lower in r²SCAN once the guest is taken out again, and that gain isn't counted.", "At charge 0 in cell 1, the film ends 1.11 eV lower in r²SCAN once the guest is taken out again, and that gain isn't counted."]}, "run_times": ["the guest's starting places, by geometry alone, 2 runs: 20 s each on 4 vCPUs (AMD EPYC).", "relaxations with a learned potential, and not DFT, 16 runs (151 atoms): 7 to 32 s each on one shared H100.", "relaxations at each charge, in r²SCAN at the searches' cutoff, in our DFT code, 2 runs (151 atoms): 2,736 to 10,000 s each on 16 vCPUs (Intel Xeon).", "relaxations at each charge, in r²SCAN at the searches' cutoff, in our DFT code, 4 runs (151 atoms): 160 to 386 s each on 4 vCPUs (AMD EPYC 9755).", "single points in r²SCAN, then r²SCAN+rVV10, then PBEsol, with the search for lower states, in our DFT code, 10 runs (150 to 151 atoms): 64 to 444 s each on 8 vCPUs (AMD EPYC, Intel Xeon).", "single points in HSE06, then DD-PBE0, with the search for lower states, in our DFT code, 2 runs (150 atoms): 14 s each on one H200.", "relaxations of the film with the guest taken out, in r²SCAN at the searches' cutoff, in our DFT code, 2 runs (150 atoms): 174 to 408 s each on 4 vCPUs (AMD EPYC, Intel Xeon).", "single points in r²SCAN, with the search for lower states, in our DFT code, 2 runs (150 atoms): 156 to 214 s each on 8 vCPUs (AMD EPYC, Intel Xeon).", "single points in HSE06, then DD-PBE0, with the search for lower states, in our DFT code, 3 runs (151 atoms): 21 to 33 s each on one H100.", "single points in HSE06, then DD-PBE0, with the search for lower states, in our DFT code, 5 runs (151 atoms): 357 to 734 s each on 16 vCPUs (AMD EPYC, Intel Xeon).", "the free atom in r²SCAN, in our DFT code (1 atoms): 29 s on 8 vCPUs (AMD EPYC).", "the free atom in r²SCAN+rVV10, in our DFT code (1 atoms): 34 s on 8 vCPUs (AMD EPYC).", "the free atom in PBEsol, in our DFT code (1 atoms): 9 s on 8 vCPUs (AMD EPYC).", "the free atom in HSE06, in our DFT code (1 atoms): 70 s on 8 vCPUs (AMD EPYC).", "the free atom in DD-PBE0, in our DFT code (1 atoms): 81 s on 8 vCPUs (AMD EPYC).", "the guest's own crystal, relaxed in r²SCAN, in our DFT code (2 atoms): 16 s on 8 vCPUs (AMD EPYC).", "the guest's own crystal, relaxed in r²SCAN+rVV10, in our DFT code (2 atoms): 17 s on 8 vCPUs (AMD EPYC).", "the guest's own crystal, relaxed in PBEsol, in our DFT code (2 atoms): 9 s on 8 vCPUs (AMD EPYC)."]}